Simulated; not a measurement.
{"formula": "Sc2HfTi3N6", "space_group": "C2/m", "property": "electric field gradients and quadrupole couplings", "method": {"name": "r²SCAN", "program": "dft", "known_error": "In our tests on 74 crystals, 83 quadrupole couplings of various elements lay typically 10% from the measured ones, and within 25% four times in five, though small ones can be far off."}, "notes": ["The gradients are for atoms at rest. Vzz is the tensor's principal value of largest size. A coupling is the size of eQVzz/h, for the isotope's tabulated quadrupole moment Q (Stone, IAEA, INDC(NDS)-0833, 2021). A site's number counts its element's sites in the structure's order.", "Spin–orbit coupling is left out, which can move the gradients at and beside Hf. In our tests it moved some heavy elements' by next to nothing, and Bi's in Bi₂Se₃ by over half."], "caution": "Some of these results are doubtful; see the notes after them.", "structure": {"cell": {"a": 5.342, "b": 9.257, "c": 5.35, "beta": 109.44}, "sites": [["Sc", "4g", 0, 0.3333, 0], ["Hf", "2a", 0, 0, 0], ["Ti", "2d", 0, 0.5, 0.5], ["Ti", "4h", 0, 0.1703, 0.5], ["N", "4i", 0.2448, 0, 0.738], ["N", "8j", 0.2471, 0.3337, 0.7396]], "relaxed_in": "r²SCAN", "starting_structure": "a calculated one from the Alexandria database"}, "values": {"sites": {"Sc": {"Vzz_1e21_V_per_m2": -0.22, "asymmetry": 0.23, "Vzz_axis": "at 49° to its shortest bond (to N)", "isotope": "45Sc", "quadrupole_coupling_size_MHz": 1.15, "highest_NQR_line_MHz": 0.245}, "Hf": {"Vzz_1e21_V_per_m2": -0.86, "asymmetry": 0.52, "isotope": "177Hf", "quadrupole_coupling_size_MHz": 70.0, "highest_NQR_line_MHz": 14.6}, "Ti1": {"Vzz_1e21_V_per_m2": 0.89, "asymmetry": 0.35, "isotope": "49Ti", "quadrupole_coupling_size_MHz": 5.34, "highest_NQR_line_MHz": 1.13}, "Ti2": {"Vzz_1e21_V_per_m2": -0.54, "asymmetry": 0.74, "isotope": "49Ti", "quadrupole_coupling_size_MHz": 3.25, "highest_NQR_line_MHz": 0.655}, "N1": {"Vzz_1e21_V_per_m2": -0.14, "asymmetry": 0.77, "isotope": "14N", "quadrupole_coupling_size_MHz": 0.07, "highest_NQR_line_MHz": 0.066}, "N2": {"Vzz_1e21_V_per_m2": -0.17, "asymmetry": 0.81, "isotope": "14N", "quadrupole_coupling_size_MHz": 0.082, "highest_NQR_line_MHz": 0.078}}}, "ground_state": {"method": "r²SCAN", "program": "dft", "energy_above_hull_meV_per_atom": 30, "magnetic_order": "none"}, "notes_on_the_results": {"notes": ["At Hf, Ti1, Ti2, N1 and N2, a coarser mesh of k-points may change the gradient by up to a quarter, or by 0.04 × 10²¹ V/m² where it is small.", "Where the asymmetry is near 1, Vzz's sign and axis say little."]}, "run_times": {"this_property": ["r²SCAN single point with electric field gradients, 2 runs (12 atoms): 12 s (9×9×9 k-mesh) and 26 s (12×12×12 k-mesh) on 16 vCPUs (AMD EPYC)."]}}